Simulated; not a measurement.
{"formula": "YIr3Cu2", "space_group": "P6/mmm", "property": "plasma frequency and Fermi velocity", "method": {"name": "r²SCAN", "program": "The DFT code and BoltzTraP2 26.3.1", "known_error": "In our tests on 28 metals, its plasma frequencies missed the measured ones by 13% in the median and were mostly too high, most of all in the magnets Fe and FeSn, at 1.7 and 2.6 times the measured."}, "notes": ["BoltzTraP2 interpolated the bands from 252 irreducible k-points. The sums over the Fermi surface are at 300 K, without spin–orbit coupling. The plasma frequency is Drude's, unscreened. All electrons are taken to have one mean free path λ, which isn't calculated. Correlations that make electrons heavier are left out.", "These are the figures of the magnetic order that is given, and can change much with that order."], "caution": "The crystal's structure or ground state is in some doubt; see the notes after the results.", "values": {"plasma_frequency_eV": 3.24, "rms_fermi_velocity_1e5_m_per_s": 3.41, "resistivity_times_mean_free_path_1e-16_ohm_m2": 17.5, "lowest_plasma_frequency_eV": 3.08, "highest_plasma_frequency_eV": 3.31, "resistivity_times_mean_free_path_along_best_axis_1e-16_ohm_m2": 16.8, "resistivity_times_mean_free_path_along_worst_axis_1e-16_ohm_m2": 19.3}, "structure": {"cell": {"a": 5.251, "c": 4.044}, "sites": [["Y", "1a", 0, 0, 0], ["Ir", "3g", 0.5, 0, 0.5], ["Cu", "2c", "1/3", "2/3", 0]], "relaxed_in": "r²SCAN", "starting_structure": "a calculated one from the Alexandria database"}, "ground_state": {"method": "r²SCAN", "program": "dft", "energy_above_hull_meV_per_atom": 107, "magnetic_order": "antiferromagnetic", "kind_of_order_is_decided_in_this_method": false}, "notes_on_the_results": {"notes": ["The plasma frequency is 3.31 eV in the ab plane and 3.08 along c, with a root mean square of 3.24. On their own k-mesh, these sums have 0.56 states per eV and atom at the Fermi level.", "The resistivity times λ is 16.8 × 10⁻¹⁶ Ω m² in the ab plane and 19.3 along c, with a harmonic mean of 17.5.", "The remaining notes are on the crystal's structure and ground state.", "The magnetic order is undecided, since the lowest states are too close to rank with confidence. Only some starts reach its moments, and DFT often gives such a metal moments that the real one lacks, so this one's may not be real.", "The moments vanish in a run with spin–orbit coupling, so the magnetic order that is given may exist only without it."]}, "run_times": {"this_property": ["r²SCAN single point with band energies, 5 runs (12 atoms, 600 k-points, spin-polarised): from 15 s (bands at 48 k-points) to 76 s (bands at 320 k-points) on 16 vCPUs, summing to 3.4 min.", "BoltzTraP2, band interpolation and Boltzmann transport, 3 runs (12 atoms): from 4 s (26 bands, 48 irreducible k-points) to 7 s (26 bands, 252 irreducible k-points) on 4 vCPUs (AMD EPYC), summing to 15 s.", "Together these used 55 vCPU-minutes."]}}